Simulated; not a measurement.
{"formula": "PrMnB4", "space_group": "Pbam", "property": "surface energy and work function", "of": {"face": "(1 0 0)", "terminations": ["B (out of PrMnB), with B at 0.49 Å, PrMn (out of PrMnB) at 1.40 Å and B at 1.50 Å beneath it as cut", "B (out of PrMnB), with B at 0.47 Å, PrMn (out of PrMnB) at 1.40 Å and B at 1.50 Å beneath it as cut"]}, "method": {"name": "r²SCAN on a slab", "program": "our DFT code", "known_error": "In our r²SCAN tests on four faces of Fe and Ni, work functions were 0.25 to 1.0 eV too low, and Fe's mean surface energy matched measurement; other magnets' are untested."}, "notes": ["The slab was started in the crystal's magnetic order, and no other was tried at the face.", "The surface stress is rough: in our test on one face of a metal, it went from 0.8 to 1.9 N/m with the mesh and the thickness.", "The moments are sizes, for each element's outermost atoms, however deep those lie. Each is within a sphere whose radius is about 0.4 of its atom's shortest bond, so a change in that bond at the face changes the value by that alone.", "The cut isn't flat, but goes round some atoms.", "The cut breaks 47.4 Pr–B (2.71 to 2.83 Å), 14.2 Pr–Mn (3.10 to 3.18 Å), 9.5 B–B (1.89 to 1.98 Å) and 4.7 Pr–Pr (3.82 to 3.85 Å) bonds per nm², for the two new faces together.", "The slab's two sides differ, so its energy and stress are their means, and any pair of numbers is in the order of the terminations.", "The slab is bare and stoichiometric. A learned potential (PET-OMat) chose its cut and starting positions, from which r²SCAN relaxed it, with its middle held. A reconstruction may have been missed, and no other thickness was tried.", "The remaining notes are on the crystal's structure and ground state.", "A real form can lie above another if it is made at high pressure or temperature. DFT can also misrank two forms, as r²SCAN puts rutile above anatase, and hcp Co above bcc.", "Pr is calculated as trivalent, with its 4f electrons held in the core, so their moment and levels are left out. Its PAW file is pslibrary's, regenerated with an added f projector that was set by agreement with VASP.", "r²SCAN can give a metal moments that are too large, or that the real one lacks, and can choose the wrong order."], "caution": "The crystal's structure or ground state is in some doubt; see the notes after the results.", "structure": {"cell": {"a": 6.089, "b": 11.819, "c": 3.568}, "sites": [["Pr", "4g", 0.1249, 0.1515, 0], ["Mn", "4g", 0.1311, 0.4149, 0], ["B", "4h", 0.0216, 0.6872, 0.5], ["B", "4h", 0.1106, 0.5453, 0.5], ["B", "4h", 0.1422, 0.9668, 0.5], ["B", "4h", 0.2211, 0.8175, 0.5]], "relaxed_in": "r²SCAN", "starting_structure": "a calculated one from the Materials Project", "slab": {"atoms": 96, "thickness_A": 12.2, "surface_cell": {"a": 3.57, "b": 23.64, "gamma": 90.0}}}, "values": {"mean_surface_energy_J_per_m2": 2.38, "work_function_eV": [3.95, 3.96], "mean_tensile_surface_stress_averaged_over_directions_N_per_m": 1.2, "outer_atoms_move_out_from_slab_middle_A": [{"B": -0.43}, {"B": -0.43}], "moment_within_spheres_of_topmost_atoms_μB": [{"Mn": 2.4}, {"Mn": 2.31}], "their_moment_within_spheres_in_the_crystal_μB": [{"Mn": 2.62}, {"Mn": 2.58}]}, "ground_state": {"method": "r²SCAN", "program": "our DFT code", "energy_above_hull_meV_per_atom": 60, "magnetic_order_without_4f_moments": "antiferromagnetic"}, "notes_on_the_results": {"notes": ["The remaining notes are on the crystal's structure and ground state.", "Another structure of this formula, one built by analogy with a form of PrNiB₄, in space group I4/mmm, lies 22 meV per atom below the crystal."]}, "run_times": {"this_property": ["The learned potential PET-OMat, first guess at the structure, which DFT may not use (48 atoms): 12 s on 4 vCPUs (Intel Xeon).", "The learned potential PET-OMat, screening and relaxations of candidate slabs, 4 runs: from 77 s (at most 96 atoms, 1 face) to 8.9 min (at most 200 atoms, 8 faces) on 16 vCPUs (AMD EPYC), summing to 18 min.", "Our DFT code, r²SCAN relaxation in a fixed cell, 3 runs (spin-polarised, cell with vacuum): from 78 s (48 atoms, 33 k-points, 5 steps) to 6.9 min (96 atoms, 22 k-points, 6 steps) on 16 vCPUs, summing to 10 min.", "Our DFT code, r²SCAN single point, 6 runs (spin-polarised): from 76 s (48 atoms, 480 k-points) to 11 min (96 atoms, 48 k-points, cell with vacuum) on 16 vCPUs, summing to 25 min.", "Together these used 14 vCPU-hours.", "These runs were for 3 cuts of its faces together."]}}